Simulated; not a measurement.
{"formula": "CsRbZnBr4", "space_group": "P2_1/m", "property": "spin–orbit splittings at the band edges", "method": {"name": "r²SCAN with spin–orbit coupling", "program": "dft", "known_error": "In our tests on 11 semiconductors with no atom heavier than tellurium, r²SCAN's split-off energies were typically 5% under the measured ones (in Carrier and Wei, arXiv:cond-mat/0403409), while its gaps are usually too narrow, and its spin splittings have had only one test against measurement (Sakano et al., arXiv:1205.3005)."}, "notes": ["The bands, and so the gap, were made self-consistent with spin–orbit coupling, with no atom moved.", "The crystal has an inversion, which with time reversal keeps every level twofold, so no band's spins are split.", "The remaining notes are on the crystal's structure and ground state.", "The gap of a halide in r²SCAN+rVV10 is typically 25 to 35% too narrow, by our tests."], "values": {"r²SCAN_gap_without_the_coupling_eV": 4.4, "r²SCAN_gap_with_the_coupling_eV": 4.32, "valence_top_at": "Γ", "conduction_bottom_at": "Γ", "valence_spin_splitting_meV": 0, "valence_spin_splitting_coefficient_α_eV_Å": 0, "conduction_spin_splitting_meV": 0, "conduction_spin_splitting_coefficient_α_eV_Å": 0}, "structure": {"cell": {"a": 6.861, "b": 7.497, "c": 10.276, "beta": 111.67}, "sites": [["Cs", "2e", 0.1644, 0.25, 0.4012], ["Rb", "2e", 0.3041, 0.25, 0.9699], ["Zn", "2e", 0.668, 0.25, 0.7789], ["Br", "2e", 0.8485, 0.25, 0.0323], ["Br", "2e", 0.9006, 0.25, 0.6545], ["Br", "4f", 0.4479, 0.5092, 0.722]], "relaxed_in": "r²SCAN+rVV10", "starting_structure": "a calculated one from the Alexandria database"}, "ground_state": {"method": "r²SCAN+rVV10", "program": "dft", "energy_above_hull_meV_per_atom": 0, "magnetic_order": "none"}, "notes_on_the_results": {"notes": ["Without the coupling, neither edge is a threefold level that lies clear of the other bands, so no split-off energy is given."]}, "run_times": {"this_property": ["r²SCAN single point, 2 runs (14 atoms): 9 s (24 k-points) and 11 s (80 k-points) on 4 vCPUs.", "r²SCAN single point with band energies (14 atoms, 24 k-points, bands at 75 k-points): 28 s on 16 vCPUs (Intel Xeon).", "r²SCAN single point with band energies (14 atoms, 24 k-points, bands at 16 k-points): 17 s on 4 vCPUs (Intel Xeon).", "r²SCAN+SOC single point with band energies (14 atoms, 24 k-points, with a search for the band edges over many further k-points): 30 s on 16 vCPUs (Intel Xeon).", "Together these used 18 vCPU-minutes."]}}